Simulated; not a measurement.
{"formula": "KLaS2", "space_group": "R-3m", "property": "Seebeck coefficient against doping and temperature", "of": {"carriers": "holes"}, "method": {"name": "Boltzmann equation at a constant relaxation time, on HSE06's bands with spin–orbit coupling, as our own script fitted them to its levels and r²SCAN's", "program": "The DFT code and BoltzTraP2 26.3.1", "known_error": "In our only tests with gaps over 1 eV in r²SCAN, on three oxides and TiCoSb, whose gaps reach 2.2 eV, it fell short of all 14 measured coefficients, typically by a third."}, "notes": ["BoltzTraP2 interpolated the bands from 195 k-points that symmetry leaves distinct, and misses further points near the edges by about 2 meV.", "Each mass is that of one parabolic band with as many holes and the same conductivity or Seebeck coefficient.", "The values without an axis are for grains of all orientations side by side.", "While one sign of carrier conducts, the coefficient depends on how the relaxation time changes with energy, and not on its length. The second set of values has scattering in proportion to the density of states, which in doped crystals missed measurements by more, nearly always falling short, and sometimes had the wrong sign.", "Doping only moves the Fermi level in the static crystal's bands, which is crude at 10²¹ per cm³. Phonon drag and polarons are left out, and whether the crystal can be so doped or so heated isn't calculated.", "The remaining notes are on the crystal's structure and ground state.", "The gap in r²SCAN+rVV10 is typically 20 to 30% too narrow, by our tests."], "caution": "Some of these results are doubtful; see the notes after them.", "structure": {"cell": {"a": 4.273, "c": 21.747}, "sites": [["K", "3a", 0, 0, 0], ["La", "3b", 0, 0, 0.5], ["S", "6c", 0, 0, 0.2374]], "relaxed_in": "r²SCAN+rVV10", "starting_structure": "a measured one from the Crystallography Open Database"}, "values": {"net_doping_per_cm3": [1e+18, 1e+19, 1e+20, 1e+21], "seebeck_coefficient_microvolt_per_K": {"300 K": [552, 359, 202, 134], "600 K": [764, 566, 376, 215], "900 K": [846, 647, 451, 264]}, "seebeck_coefficient_with_scattering_by_density_of_states_microvolt_per_K": {"300 K": [437, 243, 74, -14], "600 K": [596, 398, 208, 65], "900 K": [697, 499, 304, 138]}, "seebeck_coefficient_by_axis_microvolt_per_K": {"a": {"300 K": [547, 354, 196, 134], "600 K": [764, 566, 376, 219], "900 K": [849, 651, 454, 268]}, "c": {"300 K": [578, 386, 232, 136], "600 K": [766, 568, 375, 201], "900 K": [829, 631, 433, 242]}}, "conductivity_over_relaxation_time_1e18_per_ohm_m_s": {"300 K": [0.018, 0.18, 1.5, 8.9], "600 K": [0.0096, 0.095, 0.92, 7.9], "900 K": [0.0076, 0.076, 0.75, 7.1]}, "conductivity_over_relaxation_time_by_axis_1e18_per_ohm_m_s": {"a": {"300 K": [0.023, 0.22, 1.8, 10], "600 K": [0.012, 0.12, 1.1, 9.6], "900 K": [0.0094, 0.094, 0.93, 8.8]}, "c": {"300 K": [0.0081, 0.08, 0.71, 5.6], "600 K": [0.0051, 0.05, 0.49, 4.3], "900 K": [0.0038, 0.038, 0.38, 3.5]}}, "fermi_level_below_the_valence_band_top_eV": {"300 K": [-0.09, -0.03, 0.04, 0.12], "600 K": [-0.29, -0.17, -0.05, 0.08], "900 K": [-0.53, -0.35, -0.17, 0.02]}, "conductivity_mass_in_electron_masses": {"300 K": [1.6, 1.6, 1.9, 3.2], "600 K": [2.9, 3.0, 3.1, 3.6], "900 K": [3.7, 3.7, 3.8, 4.0]}, "seebeck_mass_in_electron_masses": {"300 K": [1.6, 1.6, 2.1, 5.2], "600 K": [4.1, 4.1, 4.3, 5.5], "900 K": [5.1, 5.1, 5.1, 5.5]}, "highest_power_factor_over_relaxation_time_1e10_W_per_m_K2_s": {"300 K": 16, "600 K": 36, "900 K": 49}, "doping_at_that_power_factor_per_cm3": {"300 K": 1e+21, "600 K": 1e+21, "900 K": 1e+21}, "seebeck_coefficient_at_that_power_factor_microvolt_per_K": {"300 K": 134, "600 K": 215, "900 K": 264}, "gap_of_these_bands_eV": 3.43}, "ground_state": {"method": "r²SCAN+rVV10", "program": "dft", "energy_above_hull_meV_per_atom": 0, "magnetic_order": "none"}, "notes_on_the_results": {"notes": ["The bands are r²SCAN's, corrected by a fit to HSE06's own levels at 56 k-points. Near the edges the fit misses a point that is left out of it by about 3 meV, on average.", "The bands have a gap of 3.43 eV, against a gap of 2.95 eV in r²SCAN with spin–orbit coupling. HSE06 places f bands only roughly, so these results would be unreliable if the narrow f bands of La lay near a band edge, which this calculation doesn't tell.", "Within 0.3 eV of their top, the valence bands have maxima at Γ (one valley), at Γ (one valley, 0.08 eV lower) and at Γ (one valley, 0.23 eV lower).", "The highest power factor is sought among the dopings of 10¹⁷ to 10²¹ per cm³ that give the coefficient the carriers' own sign, and leave the Fermi level within 0.5 eV of the gap. At 300, 600 and 900 K it is still rising at one of those limits."]}, "run_times": {"this_property": ["r²SCAN single point, 2 runs (4 atoms): 4 s (108 k-points) and 5 s (392 k-points) on 4 vCPUs (AMD EPYC).", "r²SCAN single point with band energies, 2 runs (4 atoms, 108 k-points): 5 s (bands at 68 k-points) and 6 s (bands at 8 k-points) on 4 vCPUs (AMD EPYC).", "r²SCAN+SOC single point with band energies, 5 runs (4 atoms, 108 k-points): from 9 s (bands at 4 k-points) to 22 s (bands at 48 k-points) on 4 vCPUs (Intel Xeon), summing to 79 s.", "r²SCAN+SOC single point with band energies (4 atoms, 108 k-points, bands at 149 k-points): 19 s on 16 vCPUs (Intel Xeon).", "Gaussian-process model of a hybrid's correction to the bands, 3 runs: 1 to 2 s each on 4 vCPUs (AMD EPYC), summing to 4 s.", "HSE06+SOC single point with band energies, 2 runs (4 atoms, 49 k-points, light settings): 57 s (bands at 28 k-points) and 57 s (bands at 20 k-points) on 16 vCPUs (Intel Xeon).", "BoltzTraP2, band interpolation and Boltzmann transport (4 atoms, 6 bands, 195 irreducible k-points): 7 s on 4 vCPUs (AMD EPYC).", "BoltzTraP2, band interpolation and search for valleys (4 atoms, 6 bands, 195 irreducible k-points): 4 s on 4 vCPUs (AMD EPYC).", "Together these used 43 vCPU-minutes."]}}